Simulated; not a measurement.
{"formula": "Cs2WBr4Cl2", "space_group": "C2/m", "property": "magnetic ground state among collinear orders", "method": {"name": "r²SCAN+U+rVV10 (U = 3 eV on W)", "program": "dft", "known_error": "On oxides and halides with a U in our tests, it told rightly whether a magnet has a net moment or is an antiferromagnet in 158 of 184, missed measured ordered moments by 0.3 μB on average, and gave an order to 10 of 11 that really have none. Its competing phases and elements may have used any of our builds. Put on one zero, their energies agreed within 0.13 meV per atom in nine of ten, but about one magnetic run in fifty ended in another state."}, "notes": ["The moments are spins alone, and a site's is that within a sphere whose radius is about 0.4 of its atom's shortest bond. That holds only a third to three quarters of a 4d or 5d ion's spin.", "The values with spin–orbit coupling rest on a further run, with no atom moved and the spins started along c. All the others leave it out.", "The magnetic orders were compared without spin–orbit coupling, which is strong on W, and can change which is lowest."], "caution": "Some of these results are doubtful; see the notes after them.", "values": {"magnetic_order": "antiferromagnetic", "kind_of_order_is_decided_in_this_method": true, "net_moment_μB_per_formula_unit": 0.0, "site_moments_μB": {"W": [1.26, -1.26]}, "with_spin_orbit": {"sizes_of_spin_moments_μB": {"W": 1.23}}, "without_it_on_the_same_k_points": {"sizes_of_spin_moments_μB": {"W": 1.26}}, "list_of_orders": [{"order": "the ground state's order (spins opposed in none of the W–W pairs at 6.14 Å and half at 7.36 Å)", "energy_meV_per_magnetic_atom": -2.1}, {"order": "spins opposed in all of the W–W pairs at 6.14 Å and half at 7.36 Å", "energy_meV_per_magnetic_atom": -1.5}, {"order": "parallel spins", "energy_meV_per_magnetic_atom": 0}, {"order": "spins opposed in none of the W–W pairs at 6.14 Å and all at 7.36 Å", "energy_meV_per_magnetic_atom": 0.1}]}, "structure": {"cell": {"a": 12.683, "b": 7.463, "c": 6.139, "beta": 89.48}, "sites": [["Cs", "4i", 0.3344, 0, 0.2589], ["W", "2a", 0, 0, 0], ["Br", "8j", 0.0853, 0.2446, 0.2342], ["Cl", "4i", 0.1525, 0, 0.7716]], "relaxed_in": "r²SCAN+U+rVV10 (U = 3 eV on W)", "starting_structure": "a calculated one from the Alexandria database"}, "ground_state": {"method": "r²SCAN+U+rVV10", "program": "dft", "energy_above_hull_meV_per_atom": 25}, "notes_on_the_results": {"notes": ["By their coarse meshes of k-points, the list's energies can be several meV off.", "Spins are parallel out to 6.14 Å, and opposed in half of the W–W pairs at 7.36 Å and in all at 7.46 Å. The spins form alternating (110) layers, 6.4 Å apart. With its spins parallel, the net moment is 2.00 μB per formula unit, which counts the spin outside the spheres too.", "This is the lowest state found from 11 collinear starts. The list's distances and energies, per W, are from rougher runs with fewer k-points, on the structure relaxed from parallel spins. With the full k-points, and relaxed only where that promised a gain, this state lies 2.1 meV per W below parallel spins. Relaxing this order promised next to no gain, so its structure is the one to which the parallel start relaxed. The list leaves out further states, from +0.7 up.", "The electrons with a U may settle in several states, and this is the lowest that a search found in this cell.", "The gap in r²SCAN+U+rVV10 may be too narrow, but a U on Mo or W can also open a gap in a crystal that is really a metal."]}}